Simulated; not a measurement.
{"material": "amorphous Hf₄₆Al₂₉Sc₁₃Si₁₂ oxide", "family": "amorphous high-κ oxides", "design": {"base": "Hf", "second": "Al", "second_percent": 29, "third": "Sc", "third_percent": 13, "fourth": "Si", "fourth_percent": 12, "nitrogen": 0}, "nominal_atomic_percent": {"Al": 10.39, "Hf": 16.49, "O": 64.16, "Sc": 4.66, "Si": 4.3}, "method": "One cell of this glass, which learned potentials quenched from the melt and DFT then relaxed. One cell's values scatter about the glass's. Springs kept the hot anions from pairing. So fast a quench leaves more disorder than a real glass has, and the composition may really crystallise or unmix. VASP then calculated the cells in r²SCAN+rVV10 at one k-point, without spin. A cell counts as relaxed if no force is over 0.15 eV/Å. A learned potential proposes how the ions follow a strain or a field, and directions in which it slides are pinned. That can leave one cell's modulus a fifth too high. The moduli are Voigt's averages, an upper bound. Neighbours are counted within 1.32 times the cation's usual distance to its three nearest anions, and their means are over the cations. The mean bond length averages each kind of bond's median. The formation energy is from the elements' crystals and molecules, whose runs had their own cutoff and k-meshes, with no correction. The electrons' responses are plain r²SCAN's. The spectrum is of independent electrons on a finer mesh, with the empty bands raised by HSE06's shift. Tauc's line is fitted where α is 30,000 to 200,000 per cm, and no gap is given where it ends well below the cells' lowest transitions. The index is at 633 nm, from ε∞ in a finite field, with that spectrum's dispersion.", "check_against_measurements": {"summary": "Against measurements on dense films and bulk glasses of oxides and oxynitrides, this method's mean error, and its root-mean-square error in a change, were: density 1% low and 5% (45 cases); Young's modulus 18% low and 21% (29 cases); index 1% high and 3% (34 cases); dielectric constant κ 3% low and 37% (76 cases); Tauc gap 13% low and 23% (31 cases, and 1 with no value). Over amorphous materials of all sorts, they were 1% high and 2% for 50 bond lengths, and 1% high and 13% for 53 coordination numbers. No formation energy or thermal conductivity was compared.", "properties": {"density": {"bar": "met", "least_change_taken_as_resolved": "12%"}, "Young's modulus": {"bar": "missed, with an error in a change of 21% (23% among films), against a bar of 11% and 64% for predicting no change", "least_change_taken_as_resolved": "26%"}, "refractive index": {"bar": "missed, with an error in a change of 4.1% among films, against a bar of 3.5% and 19% for predicting no change", "least_change_taken_as_resolved": "7%"}, "dielectric constant κ": {"bar": "missed, with an error in a change of 37% (45% among films), against a bar of 15% and 90% for predicting no change", "least_change_taken_as_resolved": "57%"}, "Tauc gap": {"bar": "missed, with an error in a change of 23%, against a bar of 9% and 39% for predicting no change", "least_change_taken_as_resolved": "26%"}, "mean bond length": {"bar": "missed, with an error in a change of 2.7% among films, against a bar of 2% and 22% for predicting no change", "least_change_taken_as_resolved": "4%"}, "mean coordination number": {"bar": "missed, with an error in a change of 13% (15% among films), against a bar of 10% and 69% for predicting no change", "least_change_taken_as_resolved": "17%"}}}, "atoms_in_the_cell": {"Al": 11, "Hf": 17, "O": 66, "Sc": 5, "Si": 4}, "density_g_per_cm3": 6.269, "youngs_modulus_gpa": 114.264, "mean_coordination": 5.432, "mean_bond_length_angstrom": 1.987, "formation_energy_ev_per_atom": -3.492, "static_dielectric_constant": 13.016, "refractive_index": 1.905, "tauc_gap_ev": 5.849, "bulk_modulus_gpa": 97.368, "shear_modulus_gpa": 43.799, "electronic_dielectric_constant": 3.544, "hse06_gap_between_levels_at_gamma_ev": 5.574, "failures": [], "structure_from_the_learned_potential": {"cubic_cell_side_angstrom": 10.779, "positions_angstrom": {"Al": [[4.319, 9.864, 6.797], [4.063, 1.477, 8.66], [6.186, 3.087, 6.731], [5.815, 6.618, 10.731], [0.47, 6.939, 6.685], [3.302, 7.025, 3.063], [8.187, 10.268, 3.846], [1.252, 4.613, 2.257], [8.352, 0.173, 9.366], [10.491, 1.478, 0.674], [6.635, 8.028, 5.816]], "Hf": [[5.885, 9.287, 9.518], [6.962, 7.12, 3.046], [1.142, 1.422, 3.278], [9.8, 9.37, 1.439], [8.473, 7.449, 8.517], [3.441, 2.439, 1.309], [0.087, 9.718, 5.21], [6.28, 3.766, 0.948], [9.519, 1.656, 6.424], [9.084, 6.229, 0.686], [1.399, 2.846, 9.484], [8.784, 3.565, 8.974], [6.276, 0.136, 1.502], [2.959, 5.684, 10.709], [3.835, 6.8, 5.96], [9.277, 3.903, 3.244], [0.666, 3.958, 5.809]], "O": [[7.711, 3.385, 2.215], [4.988, 7.121, 2.315], [6.826, 0.134, 10.281], [0.793, 8.68, 0.766], [1.655, 9.86, 9.293], [2.188, 6.776, 6.939], [6.259, 8.462, 0.673], [4.654, 2.849, 7.657], [7.799, 9.436, 8.542], [1.983, 3.928, 0.534], [6.018, 6.66, 4.888], [7.549, 3.978, 7.374], [2.233, 3.129, 2.95], [9.848, 9.574, 3.507], [4.612, 5.394, 7.233], [8.135, 5.607, 3.745], [8.98, 0.047, 5.402], [6.557, 1.495, 6.166], [10.77, 2.976, 7.67], [4.157, 7.467, 10.731], [2.309, 1.364, 8.158], [7.333, 3.187, 10.153], [6.534, 7.297, 9.257], [2.92, 0.694, 2.216], [9.403, 7.971, 10.416], [1.456, 1.405, 0.093], [4.406, 9.968, 0.215], [5.926, 4.008, 5.258], [5.456, 1.889, 1.242], [0.429, 4.597, 3.919], [10.371, 7.886, 7.905], [1.404, 6.408, 9.856], [4.817, 10.707, 8.276], [4.991, 5.052, 10.543], [7.319, 8.759, 4.352], [8.124, 10.434, 1.999], [6.799, 0.69, 3.683], [3.409, 5.7, 4.322], [10.267, 2.875, 10.264], [1.645, 10.508, 4.291], [8.607, 1.499, 8.242], [8.89, 5.586, 9.481], [0.386, 0.142, 1.827], [10.351, 2.382, 2.285], [8.73, 7.657, 2.078], [2.593, 9.861, 6.834], [2.681, 3.836, 6.186], [7.096, 5.867, 1.064], [4.47, 1.852, 4.304], [0.189, 0.033, 7.12], [10.428, 5.419, 6.585], [4.564, 3.97, 2.175], [0.322, 7.865, 5.25], [2.334, 6.018, 1.91], [2.677, 4.332, 8.8], [3.427, 8.182, 4.494], [9.049, 3.321, 5.216], [9.598, 0.13, 10.608], [7.851, 7.079, 6.66], [0.428, 1.962, 5.127], [10.318, 5.046, 1.641], [5.208, 8.346, 6.884], [5.218, 9.635, 2.573], [3.059, 8.674, 2.021], [4.943, 10.414, 5.28], [3.699, 2.256, 10.123]], "Sc": [[7.546, 5.219, 5.647], [2.103, 10.189, 0.688], [3.533, 9.997, 3.697], [4.203, 3.845, 4.139], [0.621, 8.115, 9.645]], "Si": [[3.608, 4.189, 7.489], [4.602, 8.58, 1.295], [5.735, 1.023, 4.851], [1.635, 10.649, 7.871]]}}, "structure_relaxed_by_dft": {"cubic_cell_side_angstrom": 10.776, "positions_angstrom": {"Al": [[4.329, 9.865, 6.787], [4.058, 1.48, 8.666], [6.188, 3.089, 6.735], [5.806, 6.624, 10.729], [0.461, 6.929, 6.681], [3.291, 7.023, 3.07], [8.193, 10.257, 3.839], [1.254, 4.607, 2.261], [8.344, 0.175, 9.367], [10.485, 1.471, 0.674], [6.633, 8.022, 5.803]], "Hf": [[5.875, 9.291, 9.512], [6.961, 7.121, 3.033], [1.134, 1.418, 3.282], [9.797, 9.361, 1.429], [8.466, 7.448, 8.52], [3.456, 2.44, 1.328], [0.079, 9.698, 5.21], [6.282, 3.768, 0.93], [9.499, 1.649, 6.418], [9.08, 6.223, 0.683], [1.399, 2.844, 9.491], [8.793, 3.569, 8.964], [6.277, 0.134, 1.507], [2.958, 5.671, 10.705], [3.831, 6.809, 5.966], [9.283, 3.917, 3.243], [0.665, 3.947, 5.819]], "O": [[7.733, 3.402, 2.175], [4.977, 7.116, 2.316], [6.821, 0.134, 10.283], [0.802, 8.684, 0.754], [1.656, 9.858, 9.279], [2.178, 6.773, 6.955], [6.253, 8.457, 0.678], [4.656, 2.848, 7.661], [7.804, 9.433, 8.552], [1.986, 3.92, 0.547], [6.014, 6.658, 4.875], [7.561, 3.971, 7.366], [2.238, 3.127, 2.955], [9.853, 9.562, 3.502], [4.619, 5.401, 7.232], [8.134, 5.603, 3.736], [8.974, 0.036, 5.399], [6.568, 1.5, 6.16], [10.754, 2.979, 7.666], [4.141, 7.464, 10.732], [2.307, 1.368, 8.154], [7.33, 3.171, 10.131], [6.522, 7.307, 9.256], [2.913, 0.696, 2.224], [9.403, 7.967, 10.416], [1.443, 1.39, 0.083], [4.402, 9.969, 0.216], [5.925, 4.009, 5.263], [5.459, 1.891, 1.237], [0.438, 4.59, 3.922], [10.364, 7.887, 7.895], [1.378, 6.384, 9.874], [4.808, 10.703, 8.274], [4.992, 5.054, 10.531], [7.318, 8.758, 4.342], [8.128, 10.427, 1.992], [6.808, 0.694, 3.674], [3.405, 5.704, 4.332], [10.263, 2.873, 10.267], [1.636, 10.501, 4.295], [8.604, 1.497, 8.245], [8.878, 5.587, 9.48], [0.378, 0.14, 1.831], [10.36, 2.392, 2.278], [8.73, 7.65, 2.075], [2.605, 9.857, 6.825], [2.682, 3.836, 6.194], [7.087, 5.869, 1.06], [4.472, 1.854, 4.291], [0.19, 0.036, 7.108], [10.407, 5.413, 6.584], [4.577, 3.979, 2.18], [0.326, 7.841, 5.237], [2.341, 6.006, 1.915], [2.685, 4.332, 8.809], [3.433, 8.184, 4.502], [9.052, 3.324, 5.205], [9.593, 0.124, 10.603], [7.84, 7.076, 6.66], [0.422, 1.962, 5.129], [10.324, 5.05, 1.64], [5.209, 8.345, 6.876], [5.211, 9.633, 2.579], [3.046, 8.672, 2.034], [4.953, 10.416, 5.275], [3.683, 2.257, 10.129]], "Sc": [[7.554, 5.221, 5.646], [2.102, 10.189, 0.679], [3.521, 10.0, 3.704], [4.2, 3.854, 4.142], [0.629, 8.106, 9.634]], "Si": [[3.617, 4.192, 7.495], [4.59, 8.578, 1.306], [5.741, 1.029, 4.843], [1.639, 10.649, 7.856]]}}, "run_times": ["melt and quench on the learned potential PET-MAD-S 1.6 (with VASP's single points, to correct its pressure), 6 runs (98 to 103 atoms): 6,088 to 6,883 s each on 4 vCPUs (AMD EPYC).", "r²SCAN+rVV10 relaxation in VASP, 6 runs (98 to 103 atoms): 338 to 1,543 s each on 16 vCPUs (AMD EPYC, Intel Xeon).", "r²SCAN response to a field in VASP, 4 runs (98 to 103 atoms): 1,117 to 2,321 s each on 16 vCPUs (AMD EPYC, Intel Xeon).", "r²SCAN+rVV10 force constants in VASP, 4 runs (98 to 103 atoms): 706 to 1,194 s each on 16 vCPUs (AMD EPYC, Intel Xeon).", "r²SCAN+rVV10 elastic constants in VASP, 6 runs (98 to 103 atoms): 1,019 to 1,922 s each on 16 vCPUs (AMD EPYC, Intel Xeon).", "HSE06 levels in VASP, 4 runs (98 to 103 atoms): 182 to 231 s each on 16 vCPUs (AMD EPYC).", "r²SCAN optical spectrum in VASP, 4 runs (98 to 103 atoms): 528 to 851 s each on 16 vCPUs (AMD EPYC, Intel Xeon)."]}